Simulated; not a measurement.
{"formula": "Pd2Pt7GaSb2", "space_group": "Cmmm", "property": "orbital make-up of the electronic states", "method": {"name": "r²SCAN, with Löwdin's projections of the states", "program": "our DFT code", "known_error": "In our tests on 61 crystals, our DFT code and VASP agreed within 0.05 eV on a centre and 1 point on a share nine times in ten, but another choice of orbitals often changes a share by 10 to 60% of itself, and typically moves a centre by 0.1 eV, or by 0.3 for an early metal's d and 0.7 for a metal's p."}, "notes": ["Our DFT code projects the states on free atoms' orbitals, made orthogonal by Löwdin's method, and our own script averages over energy, so counts and shares are approximate.", "A shell's centre is the mean energy of the middle 80% of its filled states, over all its element's atoms, and its marks are the means around their 10% and 90% points. Its count includes its share of the bonds, so a formally empty shell has one too.", "Energies are from the Fermi level, and states are counted down to −12 eV, or −17 for Ga 4s, Ga 4p, Sb 5s and Sb 5p. A shell may have gaps between its marks, so its centre is a mean and needn't be a level. Weight in a distant band can pull a mark far out, and the centre too.", "Densities of states are of both spins, and are converged to about 5%, except beside narrow peaks and in dips. Those at the Fermi level are averaged over about 0.1 eV, so beside a steep edge they take in its tail.", "The rest of the states lies in shells that aren't named, such as most elements' outer s, or in no orbital, as between the atoms. Most metals' empty p shells aren't projected on, so their neighbours' counts and shares take in part of that weight.", "These states are calculated without spin–orbit coupling, which would split Pt 5d and Sb 5p."], "values": {"filled_shells": {"Pd 4d": {"electrons_per_atom": 9.3, "centre_eV": -3.12, "lower_mark_eV": -5.3, "upper_mark_eV": -1.3}, "Pt 5d": {"electrons_per_atom": 9.0, "centre_eV": -3.25, "lower_mark_eV": -5.7, "upper_mark_eV": -1.1}, "Ga 4s": {"electrons_per_atom": 1.2, "centre_eV": -7.13, "lower_mark_eV": -9.7, "upper_mark_eV": -0.8}, "Ga 4p": {"electrons_per_atom": 2.1, "centre_eV": -5.09, "lower_mark_eV": -7.8, "upper_mark_eV": -1.9}, "Sb 5s": {"electrons_per_atom": 1.7, "centre_eV": -9.58, "lower_mark_eV": -11.5, "upper_mark_eV": -1.6}, "Sb 5p": {"electrons_per_atom": 3.1, "centre_eV": -4.53, "lower_mark_eV": -6.8, "upper_mark_eV": -0.7}}, "states_at_the_fermi_level_per_eV_per_atom": 0.71, "mean_states_per_eV_per_atom_in_ranges_from_the_fermi_level": {"−1.5 to 0 eV": 0.92, "−0.3 to 0 eV": 0.74, "0 to 0.3 eV": 0.5, "0 to 1.5 eV": 0.37}, "shares_at_the_fermi_level_percent": {"Pt 5d": 66, "Pd 4d": 11, "Sb 5p": 10, "Ga 4s": 1, "Sb 5s": 1, "Ga 4p": 1, "the rest": 10}, "states_at_the_fermi_level_per_eV_per_atom_of_its_element": {"Pd 4d": 0.47, "Pt 5d": 0.8, "Ga 4s": 0.13, "Ga 4p": 0.084, "Sb 5s": 0.045, "Sb 5p": 0.42}}, "structure": {"cell": {"a": 5.496, "b": 5.612, "c": 12.812}, "sites": [["Pd", "4k", 0, 0, 0.3059], ["Pt", "2a", 0, 0, 0], ["Pt", "4j", 0, 0.2367, 0.5], ["Pt", "8m", 0.25, 0.25, 0.1493], ["Ga", "2b", 0.5, 0, 0], ["Sb", "4l", 0, 0.5, 0.3267]], "relaxed_in": "r²SCAN", "starting_structure": "a calculated one from the Alexandria database"}, "ground_state": {"method": "r²SCAN", "program": "our DFT code", "energy_above_hull_meV_per_atom": 79, "magnetic_order": "none"}, "notes_on_the_results": {"notes": ["Within 1.5 eV of the Fermi level the density of states, per eV and atom and averaged over about 0.1 eV, is highest (1.78) at the lower end of that range. Within 1.5 eV of the Fermi level it is lowest (0.25) at +0.50 eV."]}, "run_times": {"this_property": ["Our DFT code, r²SCAN single point with density of states (12 atoms, 243 k-points, 1,445-point k-mesh for the density of states): 29 s on 16 vCPUs (AMD EPYC)."]}}